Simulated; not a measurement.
{"formula": "In2O3", "space_group": "P6_3/mmc", "property": "orbital make-up of the electronic states", "method": {"name": "r²SCAN, with Löwdin's projections of the states", "program": "our DFT code", "known_error": "In our tests on 61 crystals, our DFT code and VASP agreed within 0.05 eV on a centre and 1 point on a share nine times in ten, but another choice of orbitals often changes a share by 10 to 60% of itself, and typically moves a centre by 0.1 eV, or by 0.3 for an early metal's d and 0.7 for a metal's p."}, "notes": ["Our DFT code projects the states on free atoms' orbitals, made orthogonal by Löwdin's method, and our own script averages over energy, so counts and shares are approximate.", "A shell's centre is the mean energy of the middle 80% of its filled states, over all its element's atoms, and its marks are the means around their 10% and 90% points. Its count includes its share of the bonds, so a formally empty shell has one too.", "What a shell has below the lowest energy that is counted, as in the 2s bands of N, O and F, is left out, so its count can be short.", "Energies are from the valence-band top, and states are counted down to −12 eV, or −17 for In 5s. A shell may have gaps between its marks, so its centre is a mean and needn't be a level. Weight in a distant band can pull a mark far out, and the centre too.", "The shares of the highest filled and the lowest empty state are means over any states that are degenerate with them. Those within 0.3 eV can differ, since a flatter band nearby can outweigh that state.", "The rest of the states lies in shells that aren't named, such as most elements' outer s, or in no orbital, as between the atoms.", "These states are calculated without spin–orbit coupling, which would split In 5p.", "The remaining notes are on the crystal's structure and ground state.", "The gap of an oxide of Zn, Cd, In or tetravalent Sn in r²SCAN is often half the real one."], "caution": "The crystal's structure or ground state is in some doubt; see the notes after the results.", "structure": {"cell": {"a": 3.517, "c": 12.527}, "sites": [["In", "2a", 0, 0, 0], ["In", "2c", "1/3", "2/3", 0.25], ["O", "2b", 0, 0, 0.25], ["O", "4f", "1/3", "2/3", 0.0777]], "relaxed_in": "r²SCAN", "starting_structure": "a calculated one from the Alexandria database"}, "values": {"filled_shells": {"In 5s": {"electrons_per_atom": 0.6, "centre_eV": -4.46, "lower_mark_eV": -5.6, "upper_mark_eV": -3.0}, "In 5p": {"electrons_per_atom": 0.7, "centre_eV": -2.74, "lower_mark_eV": -4.7, "upper_mark_eV": -1.2}, "O 2p": {"electrons_per_atom": 4.9, "centre_eV": -1.91, "lower_mark_eV": -4.4, "upper_mark_eV": -0.3}}, "shares_within_0.3_eV_of_the_valence_band_top_percent": {"O 2p": 94, "In 5p": 1, "the rest": 5}, "shares_within_0.3_eV_of_the_conduction_band_bottom_percent": {"In 5s": 63, "O 2p": 7, "In 5p": 3, "the rest": 27}, "shares_of_the_highest_filled_state_percent": {"O 2p": 95, "the rest": 5}, "shares_of_the_lowest_empty_state_percent": {"In 5s": 71, "the rest": 29}}, "ground_state": {"method": "r²SCAN", "program": "our DFT code", "energy_above_hull_meV_per_atom": 95, "magnetic_order": "none"}, "notes_on_the_results": {"notes": ["The remaining notes are on the crystal's structure and ground state.", "The crystal lies 95 meV per atom above another structure of this formula, a measured one (COD 2310009) in space group Ia-3."]}, "run_times": {"this_property": ["Our DFT code, r²SCAN single point with density of states (10 atoms, 192 k-points, 1,620-point k-mesh for the density of states): 7 s on 16 vCPUs (AMD EPYC)."]}}